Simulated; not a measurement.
{"formula": "TiNb2O7", "space_group": "Cm", "property": "spin–orbit splittings at the band edges", "method": {"name": "r²SCAN with spin–orbit coupling", "program": "dft", "known_error": "In our tests on 11 semiconductors with no atom heavier than tellurium, r²SCAN's split-off energies were typically 5% under the measured ones (in Carrier and Wei, arXiv:cond-mat/0403409), while its gaps are usually too narrow, and its spin splittings have had only one test against measurement (Sakano et al., arXiv:1205.3005)."}, "notes": ["The bands, and so the gap, were made self-consistent with spin–orbit coupling, with no atom moved.", "Coordinates of k are in the reciprocal axes of the conventional cell.", "The remaining notes are on the crystal's structure and ground state.", "The gap in r²SCAN is typically 20 to 30% too narrow, by our tests."], "structure": {"cell": {"a": 20.558, "b": 3.809, "c": 11.908, "beta": 120.61}, "sites": [["Ti", "2a", 0, 0, 0], ["Ti", "2a", 0.2161, 0, 0.728], ["Ti", "2a", 0.5937, 0, 0.725], ["Nb", "2a", 0.1106, 0, 0.3647], ["Nb", "2a", 0.1772, 0, 0.9891], ["Nb", "2a", 0.2931, 0, 0.3643], ["Nb", "2a", 0.3684, 0, 0.9897], ["Nb", "2a", 0.4126, 0, 0.7351], ["Nb", "2a", 0.4772, 0, 0.3646], ["O", "2a", 0.0013, 0, 0.3614], ["O", "2a", 0.0431, 0, 0.1683], ["O", "2a", 0.0839, 0, 0.9817], ["O", "2a", 0.1198, 0, 0.7646], ["O", "2a", 0.1669, 0, 0.5494], ["O", "2a", 0.193, 0, 0.3443], ["O", "2a", 0.2432, 0, 0.163], ["O", "2a", 0.2675, 0, 0.9433], ["O", "2a", 0.3165, 0, 0.7797], ["O", "2a", 0.3437, 0, 0.5578], ["O", "2a", 0.3922, 0, 0.3744], ["O", "2a", 0.4184, 0, 0.17], ["O", "2a", 0.4667, 0, 0.9569], ["O", "2a", 0.5035, 0, 0.7405], ["O", "2a", 0.5424, 0, 0.5525], ["O", "2a", 0.5832, 0, 0.3574], ["O", "2a", 0.6654, 0, 0.9398], ["O", "2a", 0.6946, 0, 0.7358], ["O", "2a", 0.7924, 0, 0.356], ["O", "2a", 0.8907, 0, 0.9834], ["O", "2a", 0.9214, 0, 0.7829]], "relaxed_in": "r²SCAN", "starting_structure": "a calculated one from the Materials Project"}, "values": {"r²SCAN_gap_without_the_coupling_eV": 2.52, "r²SCAN_gap_with_the_coupling_eV": 2.52, "valence_top_at": "zone-boundary point k = (0.5, 0.5, −0.5)", "conduction_bottom_at": "Γ", "valence_spin_splitting_meV": 0, "valence_spin_splitting_coefficient_α_eV_Å": "under 0.05", "conduction_spin_splitting_meV": 0, "conduction_spin_splitting_coefficient_α_eV_Å": "under 0.05"}, "ground_state": {"method": "r²SCAN", "program": "dft", "energy_above_hull_meV_per_atom": 9, "magnetic_order": "none"}, "notes_on_the_results": {"notes": ["Without the coupling, neither edge is a threefold level that lies clear of the other bands, so no split-off energy is given.", "Spins at the valence edge: the band's two branches lie within 1 meV of each other. Near the zone-boundary point k = (0.5, 0.5, −0.5) they have no splitting that is linear in k, or one with a coefficient under 0.05 eV Å.", "Spins at the conduction edge: the band's two branches lie within 1 meV of each other. Near Γ they have no splitting that is linear in k, or one with a coefficient under 0.05 eV Å. The fit gives about 0.015, which is too small to be resolved here."]}, "run_times": {"this_property": ["r²SCAN+SOC single point with band energies (30 atoms, 24 k-points, with a search for the band edges over many further k-points): 2.0 min on 16 vCPUs (AMD EPYC)."]}}